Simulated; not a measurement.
{"formula": "Ho5Sb3", "space_group": "P6_3/mcm", "property": "surface energy and work function", "of": {"face": "(1 0 -1 1)", "termination": "half a plane of Ho, with Sb at 0.68 Å beneath it as cut"}, "method": {"name": "r²SCAN+rVV10 on a slab", "program": "our DFT code", "known_error": "In our r²SCAN tests on four faces of Fe and Ni, work functions were 0.25 to 1.0 eV too low, and Fe's mean surface energy matched measurement; other magnets' are untested."}, "notes": ["The slab was started in the crystal's magnetic order, and no other was tried at the face.", "The surface stress is rough: in our test on one face of a metal, it went from 0.8 to 1.9 N/m with the mesh and the thickness.", "The cut leaves half of one plane on each side, and a face that ends in a whole plane can have very different values.", "The cut breaks 20.6 Ho–Ho (3.10 to 3.80 Å) and 18.3 Ho–Sb (3.02 to 3.34 Å) bonds per nm², for the two new faces together.", "The slab is bare and stoichiometric. A learned potential (PET-OMat) chose its cut and starting positions, from which r²SCAN+rVV10 relaxed it. A reconstruction may have been missed, and no other thickness was tried.", "The values leave out spin–orbit coupling.", "The remaining notes are on the crystal's structure and ground state.", "Ho is calculated as trivalent, with its 4f electrons held in the core, so their moment and levels are left out. Its PAW file is pslibrary's, regenerated with an added f projector that was set by agreement with VASP.", "The ground state's values with spin–orbit coupling are our DFT code's without it, plus the changes that VASP finds in r²SCAN, since our DFT code can't add it with our PAW files that hold 4f electrons in the core."], "caution": "The crystal's structure or ground state is in some doubt; see the notes after the results.", "structure": {"cell": {"a": 8.867, "c": 6.207}, "sites": [["Ho", "4d", "1/3", "2/3", 0], ["Ho", "6g", 0.2475, 0, 0.25], ["Sb", "6g", 0.6121, 0, 0.25]], "relaxed_in": "r²SCAN+rVV10", "starting_structure": "a calculated one from the Materials Project", "slab": {"atoms": 48, "thickness_A": 14.5, "surface_cell": {"a": 8.87, "b": 10.82, "gamma": 65.8}}}, "values": {"surface_energy_J_per_m2": 1.27, "work_function_eV": 3.19, "tensile_surface_stress_averaged_over_directions_N_per_m": 1.2, "outer_atoms_move_out_from_slab_middle_A": {"Ho": -0.33}}, "ground_state": {"method": "r²SCAN+rVV10", "program": "our DFT code", "energy_above_hull_meV_per_atom": 0, "magnetic_order_without_4f_moments": "ferromagnetic", "kind_of_order_is_decided_in_this_method": false}, "notes_on_the_results": {"notes": ["Another cut of this face gives 1.28 J/m², as the mean of its two sides.", "The remaining notes are on the crystal's structure and ground state.", "Learned potentials relaxed some other structures of this formula and put them higher, and DFT didn't calculate them, so one may still be lower.", "The magnetic order is undecided, since a rougher run with opposed spins, which are slight within the atomic spheres, ended near or below parallel spins and wasn't followed up. DFT often gives a metal weak moments, outside its 4f shells, that the real one lacks, so this one's may not be real. In the real crystal, ordered 4f spins can induce such weak moments, and set their order."]}, "run_times": {"this_property": ["The learned potential PET-OMat, first guess at the structure, which DFT may not use (16 atoms): 8 s on 4 vCPUs (AMD EPYC).", "The learned potential PET-OMat, screening and relaxations of candidate slabs, 3 runs (at most 96 atoms): from 43 s (1 face) to 1.9 min (11 faces) on 16 vCPUs, summing to 3.5 min.", "Our DFT code, r²SCAN+rVV10 relaxation in a fixed cell, 5 runs (spin-polarised, cell with vacuum): from 82 s (32 atoms, 25 k-points, 5 steps) to 15 min (48 atoms, 20 k-points, 5 steps) on 16 vCPUs (AMD EPYC), summing to 29 min.", "Our DFT code, r²SCAN+rVV10 single point, 8 runs (spin-polarised): from 42 s (16 atoms, 539 k-points) to 24 min (48 atoms, 35 k-points, cell with vacuum) on 16 vCPUs (AMD EPYC), summing to 47 min.", "Together these used 21 vCPU-hours.", "These runs were for 5 cuts of its faces together."]}}